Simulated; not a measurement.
{"formula": "Ca2FeGaO5", "space_group": "Pnma", "property": "electric field gradients and quadrupole couplings", "method": {"name": "r²SCAN+U (U = 2.5 eV on Fe)", "program": "dft", "known_error": "In our tests on 74 crystals, none a known magnet or with a U, 83 quadrupole couplings lay typically 10% from the measured ones, but small ones can be far off, and in four salts with nearly degenerate d orbitals Fe's Mössbauer splittings were mostly 1.6 to 3 times too large."}, "notes": ["The gradients are for atoms at rest. Vzz is the tensor's principal value of largest size. A coupling is the size of eQVzz/h, for the isotope's tabulated quadrupole moment Q (Stone, IAEA, INDC(NDS)-0833, 2021). A site's number counts its element's sites in the structure's order.", "The gradients are those of the magnetic state, whose order, uneven filling of the orbitals or slight distortion can give a site a gradient or an asymmetry that the structure's symmetry forbids. Where it makes a site's atoms differ, the largest is given. An NQR line leaves out the hyperfine field of that order, which would split it.", "The remaining notes are on the crystal's structure and ground state.", "In our tests on oxides, the gap in r²SCAN with a U missed measured ones by 0.5 eV on average, and was about as often too wide as too narrow.", "r²SCAN+U can choose the wrong magnetic order, or give one to a crystal that really has none."], "values": {"sites": {"Ca": {"Vzz_1e21_V_per_m2": 2.86, "asymmetry": 0.47, "isotope": "43Ca", "quadrupole_coupling_size_MHz": 2.83, "highest_NQR_line_MHz": 0.592}, "Fe": {"Vzz_1e21_V_per_m2": 8.11, "asymmetry": 0.29}, "Ga": {"Vzz_1e21_V_per_m2": -7.29, "asymmetry": 0.34, "Vzz_axis": "along b", "isotope": "69Ga", "quadrupole_coupling_size_MHz": 30.2, "highest_NQR_line_MHz": 15.4}, "O1": {"Vzz_1e21_V_per_m2": 7.35, "asymmetry": 0.6, "isotope": "17O", "quadrupole_coupling_size_MHz": 4.55, "highest_NQR_line_MHz": 1.29}, "O2": {"Vzz_1e21_V_per_m2": 7.14, "asymmetry": 0.26, "isotope": "17O", "quadrupole_coupling_size_MHz": 4.42, "highest_NQR_line_MHz": 1.31}, "O3": {"Vzz_1e21_V_per_m2": 4.51, "asymmetry": 0.25, "isotope": "17O", "quadrupole_coupling_size_MHz": 2.79, "highest_NQR_line_MHz": 0.828}}}, "structure": {"cell": {"a": 5.41, "b": 14.592, "c": 5.62}, "sites": [["Ca", "8d", 0.0225, 0.1087, 0.4745], ["Fe", "4a", 0, 0, 0], ["Ga", "4c", 0.0472, 0.25, 0.932], ["O", "4c", 0.3923, 0.25, 0.8697], ["O", "8d", 0.0331, 0.6427, 0.9227], ["O", "8d", 0.2338, 0.5166, 0.2667]], "relaxed_in": "r²SCAN+U (U = 2.5 eV on Fe)", "starting_structure": "a calculated one from the Materials Project"}, "ground_state": {"method": "r²SCAN+U", "program": "dft", "energy_above_hull_meV_per_atom": 0, "magnetic_order": "antiferromagnetic"}, "notes_on_the_results": {"notes": ["By Löwdin's projections, Ga's p orbital along the axis of Vzz holds 0.48 electrons, and the two across it 0.44 each on average. These counts move charge from anions to cations, so they compare only between sites with like neighbours, and to about 0.03 electron. In our tests an imbalance of under 0.2 electron followed the gradient poorly."]}, "run_times": {"this_property": ["r²SCAN+U single point with electric field gradients (36 atoms, 100 k-points, spin-polarised): 56 s on 16 vCPUs (AMD EPYC).", "r²SCAN+U single point (36 atoms, 100 k-points, spin-polarised): 72 s on 16 vCPUs (AMD EPYC).", "Together these used 34 vCPU-minutes."]}}